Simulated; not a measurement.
{"formula": "GaP", "space_group": "F-43m", "property": "surface energy and band edges", "of": {"face": "(1 1 0)", "termination": "GaP, with GaP at 1.93 Å beneath it as cut"}, "method": {"name": "r²SCAN on a slab, with HSE06 for the band edges that are marked so", "program": "dft", "known_error": "In our tests on ten faces, ionisation energies were on average 0.4 eV off in HSE06 and 0.8 in r²SCAN, and up to 1.1 and 1.7 too low (MgO), and seven faces' affinities 0.3 and 0.4 eV off on average, and up to 0.9 and 1.2; the surface energy is untested."}, "notes": ["The band edges are the crystal's own, and leave out the face's states in the gap.", "The cut breaks 9.5 Ga–P (2.36 Å) bonds per nm², for the two new faces together.", "The slab is bare and stoichiometric. A learned potential (PET-OMat) chose its cut and starting positions, from which r²SCAN relaxed it, with its middle held. A reconstruction may have been missed.", "The remaining notes are on the crystal's structure and ground state.", "The gap in r²SCAN is typically 20 to 30% too narrow, by our tests."], "structure": {"cell": {"a": 5.451}, "sites": [["Ga", "4a", 0, 0, 0], ["P", "4c", 0.25, 0.25, 0.25]], "relaxed_in": "r²SCAN", "starting_structure": "a measured one from the Crystallography Open Database", "slab": {"atoms": 22, "thickness_A": 21.2, "surface_cell": {"a": 3.85, "b": 5.45, "gamma": 90.0}}}, "values": {"surface_energy_J_per_m2": 0.92, "ionisation_energy_eV": 5.51, "electron_affinity_eV": 3.66, "ionisation_energy_hse06_eV": 5.74, "electron_affinity_hse06_eV": 3.48, "gap_at_face_eV": 1.32, "empty_surface_states_below_conduction_bottom_eV": 0.52, "tensile_surface_stress_averaged_over_directions_N_per_m": 0.6, "outer_atoms_move_out_from_slab_middle_A": {"Ga": -0.42, "P": 0.19}}, "measured": ["The measured ionisation energy is 6.01 eV, on the (110) face (quoted by Chen and Pasquarello, Physical Review B, 2014).", "A measured value depends on the face, and on how clean and flat the surface was.", "Measured: electron affinity 3.45 eV (single crystal, (110) face, cleaved surface, approximate preliminary value, photoemission).", "Measured: electron affinity 3.74 eV ((110) face, photoemission ionisation energy less the band gap).", "Measured: ionisation energy 5.98 eV (single crystal, (110) face, 1x1 surface).", "Measured: ionisation energy 5.95 eV ((110) face).", "Measured: surface energy 1.9 J/m² (zinc-blende, (110) face).", "Measured: surface energy 1.5 J/m² (single crystal, (110) face, indentation bend fracture)."], "ground_state": {"method": "r²SCAN", "program": "dft", "energy_above_hull_meV_per_atom": 0, "magnetic_order": "none"}, "run_times": {"this_property": ["The learned potential PET-OMat, screening and relaxations of candidate slabs, 4 runs (at most 128 atoms): from 22 s (1 face) to 2.2 min (7 faces) on 16 vCPUs (AMD EPYC), summing to 4.0 min.", "r²SCAN relaxation in a fixed cell, 2 runs (cell with vacuum): 35 s (16 atoms, 15 k-points, 3 steps) and 47 s (24 atoms, 9 k-points, 4 steps) on 4 vCPUs (AMD EPYC).", "r²SCAN relaxation in a fixed cell, 2 runs (cell with vacuum): 18 s (32 atoms, 9 k-points, 2 steps) and 21 s (22 atoms, 15 k-points, 4 steps) on 16 vCPUs (AMD EPYC).", "r²SCAN single point, 11 runs: from 3 s (2 atoms, 312 k-points) to 45 s (32 atoms, 16 k-points, cell with vacuum) on 4 vCPUs (AMD EPYC), summing to 2.7 min.", "r²SCAN single point, 9 runs: from 14 s (4 atoms, 3,120 k-points) to 7.7 min (64 atoms, 60 k-points, cell with vacuum) on 16 vCPUs, summing to 21 min.", "r²SCAN single point with band energies, 2 runs (cell with vacuum): 31 s (32 atoms, 16 k-points, bands at 17 k-points) and 42 s (22 atoms, 24 k-points, bands at 33 k-points) on 16 vCPUs.", "r²SCAN single point with band energies (2 atoms, 6×6×6 k-mesh, bands at 1 k-point): 1 s on 4 vCPUs (AMD EPYC).", "HSE06 single point with band energies (2 atoms, 6×6×6 k-mesh, bands at 2 k-points): 9 s on 16 vCPUs (Intel Xeon).", "HSE06 single point, 2 runs (cell with vacuum): 60 s (24 atoms, 9 k-points) and 63 s (16 atoms, 12 k-points) on 16 vCPUs (AMD EPYC).", "Together these used 8.0 vCPU-hours.", "These runs were for 5 cuts of its faces together."]}}